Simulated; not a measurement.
{"formula": "Mg6RhBi2", "space_group": "Immm", "property": "optical response and colour of a metal", "method": {"name": "r²SCAN+rVV10", "program": "dft", "known_error": "In our tests on 21 metals, its reflectance near 633 nm missed the measured one by 4 percentage points in the median, but by 19 to 28 in copper, TiN and AuAl₂, and in an earlier test by 38 in VN."}, "notes": ["The spectrum is that of independent particles, without local fields or spin–orbit coupling. The free electrons' damping isn't calculated, but taken as 0.1 eV. The transitions between bands are smeared by 0.1 eV, and their lifetimes, which would smooth peaks and dips, are left out.", "A reflectance is a flat surface's at normal incidence, and the colour is that of its mirror reflection in daylight. They and ε are means over polarisations. The film is free-standing and has that mean ε, and the sunlight is AM1.5G. The sphere is far smaller than the wavelength, and a value for a range is a mean over photon energy. The dip is the lowest clear local minimum from 390 to 750 nm, and its place is only rough.", "The lowest plasmon is taken as the first energy at which ε₁ rises through zero with an ε₂ under 2, or under 5 if that zero is sharp. The strongest peak of energy loss can lie far higher. Over 8 eV ε₁ often grazes zero, so the plasmon can be many eV wide, and another zero could have counted. Its energy hasn't been tested against measurement."], "caution": "The crystal's structure or ground state is in some doubt; see the notes after the results.", "values": {"unscreened_plasma_energy_of_free_electrons_eV": 3.1, "least_unscreened_plasma_energy_over_polarisations_eV": 2.78, "polarisation_of_plasmon_and_onset": "along a", "lowest_plasmon_eV": 12.37, "interband_onset_eV": null, "reflectance_percent": {"450 nm": 52, "550 nm": 47, "633 nm": 37, "650 nm": 35}, "permittivity_at_633_nm": {"ε1": 10, "ε2": 9.7}, "dip_in_reflectance": {"wavelength_nm": 690, "reflectance_percent": 34}, "interband_ε2": {"0.5 eV": 48, "0.75 eV": 20, "1 eV": 10, "1.25 eV": 9.9, "1.5 eV": 12, "2 eV": 10, "3 eV": 13, "5 eV": 6.1}, "colour_CIELAB": {"L*": 73, "a*": -6, "b*": -7, "C*": 9}, "sunlight_absorbed_by_an_opaque_piece_percent": 53, "daylight_through_a_10_nm_film_percent": 26, "width_of_hyperbolic_range_eV": 0.0, "absorption_of_a_small_sphere_in_water_um2_per_um3": {"400 to 700 nm": 13, "700 to 1350 nm": 9.5}, "mean_interband_ε2_from_800_to_2500_nm": 17}, "structure": {"cell": {"a": 4.614, "b": 6.989, "c": 13.948}, "sites": [["Mg", "4g", 0, 0.2055, 0], ["Mg", "8l", 0, 0.2661, 0.3564], ["Rh", "2b", 0, 0.5, 0.5], ["Bi", "4j", 0.5, 0, 0.325]], "relaxed_in": "r²SCAN+rVV10", "starting_structure": "a calculated one from the Alexandria database"}, "ground_state": {"method": "r²SCAN+rVV10", "program": "dft", "energy_above_hull_meV_per_atom": 61, "magnetic_order": "none"}, "notes_on_the_results": {"notes": ["The free electrons' plasma energy is 3.10 eV (3.2 along a, 3.2 along b and 2.8 along c). The plasmon is given for light polarised along a, where the crystal conducts best. That polarisation's ε₁ first rises through zero at 1.17 eV, but with an ε₂ of 6.4 that is too damped to count as a plasmon. The lowest zero that is sharp, or has little loss, is the plasmon at 12.37 eV.", "Up to 8 eV, the mean ε₂ of the transitions between bands has local peaks of 13 at 1.4 eV and 20 at 2.4 eV. For light polarised along a, the ε₂ of the transitions between bands is already over 1 at 0.3 eV, the lowest energy that is looked at, so no onset is given. A clear window, in which it stays under 1 just above the plasmon, is looked for only where the plasmon lies under 5 eV.", "At 633 nm, depending on the polarisation, it reflects 31% along a, 40% along b and 38% along c, a contrast of 9 points.", "Between 0.5 and 5 eV, a small sphere of it in water absorbs with its most prominent peak at 1.08 eV, where its cross-section for each volume is 12 μm² per μm³ and ε is −3.6 + 6.1i for the polarisation that absorbs most. By 5 eV that cross-section has risen further, to 85. The sphere's plasmon needs ε₁ near −3.5 and a small ε₂.", "From 2.46 eV to 3.24 eV, ε₁ is negative for one polarisation and positive for another, and that is the widest of several such stretches. But to count as hyperbolic it has to be larger in size than ε₂ in both, and no such range is 0.05 eV wide. Within that stretch it comes nearest at 2.88 eV, where ε is 6.6 + 14i along a, −4.6 + 16i along b and −6.2 + 12i along c.", "The remaining notes are on the crystal's structure and ground state.", "Another structure of this formula, one from Alexandria in space group P-62m, lies 40 meV per atom below the crystal."]}, "run_times": {"this_property": ["r²SCAN+rVV10 single point with independent-particle optics (9 atoms, 320 k-points, 160-point k-mesh for the optics, 123 bands, k·p interpolation between the k-points): 53 s on 4 vCPUs (AMD EPYC)."]}}